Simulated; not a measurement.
{"formula": "Ca2Pd6Ge", "space_group": "C2/m", "property": "orbital make-up of the electronic states", "method": {"name": "r²SCAN, with Löwdin's projections of the states", "program": "our DFT code", "known_error": "In our tests on 61 crystals, our DFT code and VASP agreed within 0.05 eV on a centre and 1 point on a share nine times in ten, but another choice of orbitals often changes a share by 10 to 60% of itself, and typically moves a centre by 0.1 eV, or by 0.3 for an early metal's d and 0.7 for a metal's p."}, "notes": ["Our DFT code projects the states on free atoms' orbitals, made orthogonal by Löwdin's method, and our own script averages over energy, so counts and shares are approximate.", "A shell's centre is the mean energy of the middle 80% of its filled states, over all its element's atoms, and its marks are the means around their 10% and 90% points. Its count includes its share of the bonds, so a formally empty shell has one too.", "Energies are from the Fermi level, and states are counted down to −12 eV, or −17 for Ge 4s and Ge 4p. A shell may have gaps between its marks, so its centre is a mean and needn't be a level. Weight in a distant band can pull a mark far out, and the centre too.", "Densities of states are of both spins, and are converged to about 5%, except beside narrow peaks and in dips. Those at the Fermi level are averaged over about 0.1 eV, so beside a steep edge they take in its tail.", "The rest of the states lies in shells that aren't named, such as most elements' outer s, or in no orbital, as between the atoms. Most metals' empty p shells aren't projected on, so their neighbours' counts and shares take in part of that weight.", "The empty d shell of Ca is projected on for the shares, and not for the counts.", "The d shell of Ca is wide enough to take in part of the neighbours' states, so its weight at the Fermi level can be too high."], "values": {"filled_shells": {"Pd 4d": {"electrons_per_atom": 9.5, "centre_eV": -2.84, "lower_mark_eV": -4.4, "upper_mark_eV": -1.3}, "Ge 4s": {"electrons_per_atom": 1.5, "centre_eV": -9.4, "lower_mark_eV": -10.1, "upper_mark_eV": -2.6}, "Ge 4p": {"electrons_per_atom": 2.8, "centre_eV": -4.05, "lower_mark_eV": -5.6, "upper_mark_eV": -1.0}}, "states_at_the_fermi_level_per_eV_per_atom": 0.25, "mean_states_per_eV_per_atom_in_ranges_from_the_fermi_level": {"−1.5 to 0 eV": 0.71, "−0.3 to 0 eV": 0.25, "0 to 0.3 eV": 0.29, "0 to 1.5 eV": 0.38}, "shares_at_the_fermi_level_percent": {"Pd 4d": 38, "Ge 4p": 14, "Ca 3d": 12, "Ge 4s": 1, "the rest": 35}, "states_at_the_fermi_level_per_eV_per_atom_of_its_element": {"Ca 3d": 0.13, "Pd 4d": 0.14, "Ge 4s": 0.026, "Ge 4p": 0.32}}, "structure": {"cell": {"a": 9.801, "b": 5.653, "c": 6.058, "beta": 105.15}, "sites": [["Ca", "4i", 0.3588, 0, 0.1614], ["Pd", "4i", 0.1181, 0, 0.692], ["Pd", "8j", 0.1365, 0.2569, 0.3105], ["Ge", "2a", 0, 0, 0]], "relaxed_in": "r²SCAN", "starting_structure": "a calculated one from the Alexandria database"}, "ground_state": {"method": "r²SCAN", "program": "our DFT code", "energy_above_hull_meV_per_atom": 34, "magnetic_order": "none"}, "notes_on_the_results": {"notes": ["Within 1.5 eV of the Fermi level the density of states, per eV and atom and averaged over about 0.1 eV, is highest (1.44) at −1.25 eV. Within 1.5 eV of the Fermi level it is lowest (0.24) at −0.10 eV.", "The remaining notes are on the crystal's structure and ground state.", "The crystal lies 34 meV per atom above another structure of this formula, one built by analogy with a form of Ca₂Pd₆Si, in space group R-3m."]}, "run_times": {"this_property": ["Our DFT code, r²SCAN single point with density of states, 2 runs (9 atoms, 384 k-points, 2,156-point k-mesh for the density of states): 45 to 49 s each on 16 vCPUs (AMD EPYC).", "Of these, the runs added for the analysis of the shells (methods run: r²SCAN) used 13 vCPU-minutes.", "Of these, the runs added for the analysis of the Fermi level (methods run: r²SCAN) used 12 vCPU-minutes.", "A calculation may also rest on runs that weren't added for it."]}}